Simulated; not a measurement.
{"formula": "Ta2FeB2", "space_group": "Immm", "property": "electric field gradients and quadrupole couplings", "method": {"name": "r²SCAN", "program": "dft", "known_error": "In our tests on 74 crystals, none a known magnet or with a U, 83 quadrupole couplings lay typically 10% from the measured ones, but small ones can be far off, and in four salts with nearly degenerate d orbitals Fe's Mössbauer splittings were mostly 1.6 to 3 times too large."}, "notes": ["The gradients are for atoms at rest. Vzz is the tensor's principal value of largest size. A coupling is the size of eQVzz/h, for the isotope's tabulated quadrupole moment Q (Stone, IAEA, INDC(NDS)-0833, 2021).", "Spin–orbit coupling is left out, which can move the gradients at and beside Ta. In our tests it moved some heavy elements' by next to nothing, and Bi's in Bi₂Se₃ by over half.", "The gradients are those of the magnetic state, whose order, uneven filling of the orbitals or slight distortion can give a site a gradient or an asymmetry that the structure's symmetry forbids. Where it makes a site's atoms differ, the largest is given. An NQR line leaves out the hyperfine field of that order, which would split it.", "The remaining notes are on the crystal's structure and ground state.", "r²SCAN puts the magnetic metals Cr, Fe and Co too low in energy beside many of their compounds, so one that has been made can seem unstable, most of all where that element is among its competing phases.", "r²SCAN can give a metal moments that are too large, or that the real one lacks, and can choose the wrong order."], "caution": "Some of these results are doubtful; see the notes after them.", "values": {"sites": {"Ta": {"Vzz_1e21_V_per_m2": -3.91, "asymmetry": 0.61, "isotope": "181Ta", "quadrupole_coupling_size_MHz": 299, "highest_NQR_line_MHz": 61.7}, "Fe": {"Vzz_1e21_V_per_m2": -5.25, "asymmetry": 0.45}, "B": {"Vzz_1e21_V_per_m2": 0.3, "asymmetry": 0.71, "Vzz_axis": "along b (towards a neighbouring B)", "isotope": "11B", "quadrupole_coupling_size_MHz": 0.296, "highest_NQR_line_MHz": 0.16}}}, "structure": {"cell": {"a": 3.243, "b": 4.761, "c": 7.241}, "sites": [["Ta", "4i", 0, 0, 0.29], ["Fe", "2b", 0, 0.5, 0.5], ["B", "4g", 0, 0.3081, 0]], "relaxed_in": "r²SCAN", "starting_structure": "a calculated one from the Alexandria database"}, "ground_state": {"method": "r²SCAN", "program": "dft", "energy_above_hull_meV_per_atom": 60, "magnetic_order": "ferromagnetic"}, "notes_on_the_results": {"notes": ["By Löwdin's projections, B's p orbital along the axis of Vzz holds 0.86 electrons, and the two across it 0.96 each on average. These counts move charge from anions to cations, so they compare only between sites with like neighbours, and to about 0.03 electron. In our tests an imbalance of under 0.2 electron followed the gradient poorly.", "At Ta and Fe, a coarser mesh of k-points may change the gradient by up to a quarter, or by 0.04 × 10²¹ V/m² where it is small.", "The remaining notes are on the crystal's structure and ground state.", "The crystal lies 60 meV per atom above another structure of this formula, in space group P4/mbm."]}, "run_times": {"this_property": ["r²SCAN single point with electric field gradients, 2 runs (5 atoms, spin-polarised): 13 s (3,600 k-points) and 56 s (6,912 k-points) on 16 vCPUs.", "r²SCAN single point (5 atoms, 1,920 k-points, spin-polarised): 47 s on 4 vCPUs (Intel Xeon).", "Together these used 22 vCPU-minutes."]}}